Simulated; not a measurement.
{"formula": "B2O3", "space_group": "Cmc2_1", "property": "point defect", "of": {"defect": "C on O's site", "site": ["O", "8b", 0.2091, 0.1304, 0.3505]}, "method": {"name": "HSE06 supercell at one k-point, with the atoms held where r²SCAN left them after a search in PBEsol, and corrected for its size", "program": "VASP 6.6.1, with our DFT code for the band gap and the permittivities, and pydefect 0.10.1 for the correction"}, "notes": ["The remaining notes are on the crystal's structure and ground state.", "The measured crystal that matches it was made under high pressure, and may be only metastable at normal pressure.", "A real form can lie above another if it is made at high pressure or temperature. DFT can also misrank two forms, as r²SCAN puts rutile above anatase, and hcp Co above bcc.", "The gap in r²SCAN is typically 20 to 30% too narrow, by our tests."], "caution": "Some of these results are doubtful; see the notes after them.", "structure": {"cell": {"a": 7.809, "b": 4.617, "c": 4.132}, "sites": [["B", "8b", 0.1651, 0.1591, 0], ["O", "4a", 0, 0.2453, 0.9325], ["O", "8b", 0.2091, 0.1304, 0.3505]], "relaxed_in": "r²SCAN", "starting_structure": "a measured one from the Crystallography Open Database"}, "values": {"host_band_gap_eV": 10.64, "stable_charges": [4, 0, -1, -2], "further_charges_may_be_stable": true, "transition_levels": [{"charges": "+4/0", "above_valence_band_eV": 1.46, "below_conduction_band_eV": 9.18}, {"charges": "0/-1", "above_valence_band_eV": 3.67, "below_conduction_band_eV": 6.97}, {"charges": "-1/-2", "above_valence_band_eV": 6.79, "below_conduction_band_eV": 3.85}]}, "ground_state": {"method": "r²SCAN", "program": "our DFT code", "energy_above_hull_meV_per_atom": 11, "magnetic_order": "none"}, "notes_on_the_results": {"notes": ["Charges from +4 to −2 were calculated, in a supercell of 120 atoms whose images lie 10.0 Å apart. There, at one mean-value k-point, away from Γ, VASP relaxed 23 defect structures with PBEsol, and then, with r²SCAN, the best at each charge that the defect held. A relaxation stops, often at its first step in the second functional, once it is predicted to gain under 4 meV more in the first or 8 meV in the second, and that gain is counted. One that runs out of steps may have up to 50 meV left. The size correction (after Kumagai and Oba) uses a static permittivity of 6.1 to 6.3 by axis. Of two sites it is on the one that is lowest at a charge of −2, by 2.88 eV in PBEsol. Its other charges were started only there, and on another site its levels may differ.", "VASP then ran HSE06 on seven of the defect's structures and on the perfect cell, with the atoms held. Those are the states that were stable in r²SCAN or might become so, and the hybrid hasn't tested any other charge. The valence-band top is the perfect cell's highest level, moved by r²SCAN's step from its k-point to the true top, and the gap of 10.6 eV is HSE06's by our DFT code.", "As the Fermi level rises through the gap, the defect's charge goes from +4 to 0, then −1, then −2. (+4/0) lies 1.46 eV above the valence-band top and 9.18 eV below the conduction-band bottom. It takes more than one electron at once (negative U), and there the charge +3 lies 0.92 eV higher, +2 lies 0.34 eV higher and +1 lies 0.80 eV higher. (0/−1) lies 3.67 eV above the valence-band top and 6.97 eV below the conduction-band bottom. (−1/−2) lies 6.79 eV above the valence-band top and 3.85 eV below the conduction-band bottom.", "Counting from the valence-band top, the study from r²SCAN's energies, in the same gap, has (+4/0) at 1.46 eV; (0/−1) at 3.63 eV; (−1/−2) at 6.80 eV.", "At a charge of −2, it has 3 B at 1.46 Å, where O had 3 B at 1.51 Å. At a charge of −1, with one unpaired electron and 71% of the atoms' spin on one C, it has 3 B at 1.52 Å, where O had 3 B at 1.51 Å. At a charge of 0, it has 3 B at 1.55 Å, where O had 3 B at 1.51 Å. At a charge of +4, it has 2 O at 1.30 Å, where O had 3 B at 1.51 Å (of which 3 B are now 1.79 to 2.78 Å away), and lies 1.4 Å off the site, and one O atom has moved 0.8 Å towards the defect's site.", "At a charge of +2, HSE06 leaves a force of 1.0 eV/Å, net of any in the perfect cell, on an atom of a localised state that misses being stable by 0.34 eV, so that state might gain up to some tenths of an eV by relaxing.", "No charge more positive than +4 was calculated, though it may reach one, so a level may be missing. Only the nearest neighbours are listed, so longer bonds may be left out.", "HSE06 often makes so wide a gap too narrow, by a few tenths of an eV or, in the widest, by over 2 eV, so levels may lie further from one edge or both than is given, and one just inside the true gap may be missed.", "The remaining notes are on the crystal's structure and ground state.", "The crystal lies 11 meV per atom above another structure of this formula, a measured one (COD 1510796) in space group P3_121."], "on_the_method": {"known_error": "Only two deep acceptors' levels were checked, which were 0.06 and 0.13 eV deeper than measured."}}, "run_times": {"this_property": ["Our DFT code, r²SCAN single point (10 atoms, 120 k-points): 6 s on 4 vCPUs (AMD EPYC).", "Our DFT code, HSE06 single point with band energies (10 atoms, 64 k-points, bands at 4 k-points): 16 s on 16 vCPUs (AMD EPYC).", "Our DFT code, r²SCAN single point with band energies (10 atoms, 7×7×7 k-mesh, bands at 4 k-points): 8 s on 4 vCPUs (AMD EPYC).", "Our DFT code, r²SCAN DFPT Γ-point phonons, permittivity and Born charges with their ground state (10 atoms, 120 k-points, further k-points of its own for the field's response): 11 s on 16 vCPUs (AMD EPYC).", "pydefect, finite-size charge corrections, 32 runs: 2 to 4 s each on 4 vCPUs, summing to 84 s.", "Its runs, timed or not, include those on the perfect crystal, and the semilocal search for the defect's structures."]}}